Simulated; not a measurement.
{"formula": "Cu4Au4Sn", "space_group": "I4/m", "property": "Bader charges", "method": {"name": "r²SCAN, with Bader's analysis of the density", "program": "our DFT code", "known_error": "In our tests on over 100 crystals, our DFT code's and VASP's mean charges of an element differed by 0.01 e in the median, and by about 0.3 e at most, in perchlorates, where our DFT code's match a calculation with all the electrons."}, "notes": ["A Bader charge is not an oxidation state: in a salt it's usually smaller, and in an alloy it also counts how the atoms share the space.", "Our own script averages the atoms' charges, and gives any maximum of the density on a bond between two like atoms of a non-metal or metalloid to those atoms.", "Electrons between the atoms, as in an electride, count as an atom's unless the density has a maximum there.", "The values leave out spin–orbit coupling."], "structure": {"cell": {"a": 8.054, "c": 4.382}, "sites": [["Cu", "8h", 0.0424, 0.36, 0], ["Au", "8h", 0.2863, 0.636, 0], ["Sn", "2a", 0, 0, 0]], "relaxed_in": "r²SCAN", "starting_structure": "a calculated one from the Alexandria database"}, "values": {"mean_charges_e": {"Cu": 0.23, "Au": -0.41, "Sn": 0.69}, "mean_basin_volumes_Å3": {"Cu": 11.6, "Au": 19.3, "Sn": 18.5}}, "ground_state": {"method": "r²SCAN", "program": "our DFT code", "energy_above_hull_meV_per_atom": 86, "magnetic_order": "none"}, "run_times": {"this_property": ["Our DFT code, r²SCAN single point with Bader charges (9 atoms, 648 k-points): 71 s on 4 vCPUs (Intel Xeon)."]}}